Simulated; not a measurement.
{"formula": "Pd2CuSi4", "space_group": "R-3m", "property": "optical response and colour of a metal", "method": {"name": "r²SCAN", "program": "dft", "known_error": "In our tests on 21 metals, its reflectance near 633 nm missed the measured one by 4 percentage points in the median, but by 19 to 28 in copper, TiN and AuAl₂, and in an earlier test by 38 in VN."}, "notes": ["The spectrum is that of independent particles, without local fields or spin–orbit coupling. The free electrons' damping isn't calculated, but taken as 0.1 eV. The transitions between bands are smeared by 0.1 eV, and their lifetimes, which would smooth peaks and dips, are left out.", "A reflectance is a flat surface's at normal incidence, and the colour is that of its mirror reflection in daylight. They and ε are means over polarisations. The film is free-standing and has that mean ε, and the sunlight is AM1.5G. The sphere is far smaller than the wavelength, and a value for a range is a mean over photon energy.", "The lowest plasmon is taken as the first energy at which ε₁ rises through zero with an ε₂ under 2, or under 5 if that zero is sharp. The strongest peak of energy loss can lie far higher. Over 8 eV ε₁ often grazes zero, so the plasmon can be many eV wide, and another zero could have counted. Its energy hasn't been tested against measurement."], "caution": "The crystal's structure or ground state is in some doubt; see the notes after the results.", "values": {"unscreened_plasma_energy_of_free_electrons_eV": 6.36, "least_unscreened_plasma_energy_over_polarisations_eV": 5.47, "polarisation_of_plasmon_and_onset": "across c", "lowest_plasmon_eV": 18.48, "interband_onset_eV": null, "reflectance_percent": {"450 nm": 53, "550 nm": 54, "633 nm": 55, "650 nm": 56}, "permittivity_at_633_nm": {"ε1": -3.1, "ε2": 17}, "interband_ε2": {"0.5 eV": 48, "0.75 eV": 49, "1 eV": 34, "1.25 eV": 22, "1.5 eV": 18, "2 eV": 17, "3 eV": 14, "5 eV": 7.6}, "plasmonic_quality_−ε1/ε2_at_633_nm": 0.19, "colour_CIELAB": {"L*": 78, "a*": 3, "b*": 2, "C*": 3}, "sunlight_absorbed_by_an_opaque_piece_percent": 35, "daylight_through_a_10_nm_film_percent": 27, "width_of_hyperbolic_range_eV": 0.0, "absorption_of_a_small_sphere_in_water_um2_per_um3": {"400 to 700 nm": 17, "700 to 1350 nm": 5.0}, "mean_interband_ε2_from_800_to_2500_nm": 34}, "structure": {"cell": {"a": 3.768, "c": 25.889}, "sites": [["Pd", "6c", 0, 0, 0.0974], ["Cu", "3a", 0, 0, 0], ["Si", "6c", 0, 0, 0.1923], ["Si", "6c", 0, 0, 0.3752]], "relaxed_in": "r²SCAN", "starting_structure": "a guess, made by putting other elements into a known structure and scaling its cell"}, "ground_state": {"method": "r²SCAN", "program": "dft", "energy_above_hull_meV_per_atom": 169, "magnetic_order": "none"}, "notes_on_the_results": {"notes": ["The free electrons' plasma energy is 6.36 eV (6.8 across c and 5.5 along c). The plasmon is given for light polarised across c, where the crystal conducts best. With the transitions between bands, the lowest plasmon lies at 18.48 eV, where that polarisation's ε₁ rises through zero and ε₂, with the free electrons' part, is 0.54.", "For light polarised across c, the ε₂ of the transitions between bands is already over 1 at 0.3 eV, the lowest energy that is looked at, so no onset is given. A clear window, in which it stays under 1 just above the plasmon, is looked for only where the plasmon lies under 5 eV.", "At 633 nm, depending on the polarisation, it reflects 54% across c and 57% along c, a contrast of 3 points.", "The absorption of a small sphere of it in water has no strong, clear peak between 0.5 and 5 eV, but rises to 68 μm² per μm³ by 5 eV. The sphere's plasmon needs ε₁ near −3.5 and a small ε₂.", "From 2.36 eV to 3.21 eV, ε₁ is negative for one polarisation and positive for another. But to count as hyperbolic it has to be larger in size than ε₂ in both, and no such range is 0.05 eV wide. Within that stretch it comes nearest at 3.04 eV, where ε is −3.8 + 14i across c and 1.9 + 14i along c.", "The remaining notes are on the crystal's structure and ground state.", "The crystal's relaxation moved far from the starting structure."]}, "run_times": {"this_property": ["r²SCAN single point with independent-particle optics (7 atoms, 722 k-points, 361-point k-mesh for the optics, 80 bands, k·p interpolation between the k-points): 60 s on 4 vCPUs (AMD EPYC)."]}}